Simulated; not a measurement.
{"formula": "EuZnGe", "space_group": "P6_3/mmc", "property": "orbital make-up of the electronic states", "method": {"name": "r²SCAN, with Löwdin's projections of the states", "program": "our DFT code", "known_error": "In our tests on 61 crystals, our DFT code and VASP agreed within 0.05 eV on a centre and 1 point on a share nine times in ten, but another choice of orbitals often changes a share by 10 to 60% of itself, and typically moves a centre by 0.1 eV, or by 0.3 for an early metal's d and 0.7 for a metal's p."}, "notes": ["Our DFT code projects the states on free atoms' orbitals, made orthogonal by Löwdin's method, and our own script averages over energy, so counts and shares are approximate.", "A shell's centre is the mean energy of the middle 80% of its filled states, over all its element's atoms, and its marks are the means around their 10% and 90% points. Its count includes its share of the bonds, so a formally empty shell has one too.", "In our tests against measurement (in arXiv:1505.05245 and arXiv:2007.11150), r²SCAN put the d states of Zn and Cd 1.6 to 3.2 eV too high.", "Energies are from the Fermi level, and states are counted down to −12 eV, or −17 for Eu 5d, Zn 3d, Ge 4s and Ge 4p. A shell may have gaps between its marks, so its centre is a mean and needn't be a level. Weight in a distant band can pull a mark far out, and the centre too.", "Densities of states are of both spins, and are converged to about 5%, except beside narrow peaks and in dips. Those at the Fermi level are averaged over about 0.1 eV, so beside a steep edge they take in its tail.", "The rest of the states lies in shells that aren't named, such as most elements' outer s, or in no orbital, as between the atoms. Most metals' empty p shells aren't projected on, so their neighbours' counts and shares take in part of that weight.", "The d shell of Eu is wide enough to take in part of the neighbours' states, so its weight in the filled states and at the Fermi level can be too high.", "These states are calculated without spin–orbit coupling, which would split Eu 4f.", "The remaining notes are on the crystal's structure and ground state.", "r²SCAN puts Eu's filled 4f levels too high, which narrows the gap of a compound of divalent Eu or closes it, and its volume can be 5% too small.", "r²SCAN can choose the wrong magnetic order in a metal."], "structure": {"cell": {"a": 4.279, "c": 8.6}, "sites": [["Eu", "2a", 0, 0, 0], ["Zn", "2c", "1/3", "2/3", 0.25], ["Ge", "2d", "1/3", "2/3", 0.75]], "relaxed_in": "r²SCAN", "starting_structure": "a calculated one from the Materials Project"}, "values": {"filled_shells": {"Eu 5d": {"electrons_per_atom": 1.7, "centre_eV": -2.96, "lower_mark_eV": -8.6, "upper_mark_eV": -0.4}, "Eu 4f": {"electrons_per_atom": 6.8, "centre_eV": -0.32, "lower_mark_eV": -0.4, "upper_mark_eV": -0.2}, "Zn 3d": {"electrons_per_atom": 9.9, "centre_eV": -7.56, "lower_mark_eV": -7.8, "upper_mark_eV": -7.2}, "Ge 4s": {"electrons_per_atom": 1.4, "centre_eV": -8.56, "lower_mark_eV": -9.7, "upper_mark_eV": -4.4}, "Ge 4p": {"electrons_per_atom": 3.5, "centre_eV": -2.2, "lower_mark_eV": -5.2, "upper_mark_eV": -0.8}}, "states_at_the_fermi_level_per_eV_per_atom": 0.52, "mean_states_per_eV_per_atom_in_ranges_from_the_fermi_level": {"−1.5 to 0 eV": 2.0, "−0.3 to 0 eV": 3.17, "0 to 0.3 eV": 0.37, "0 to 1.5 eV": 0.38}, "shares_at_the_fermi_level_percent": {"Eu 4f": 57, "Eu 5d": 25, "Ge 4p": 11, "the rest": 6}, "states_at_the_fermi_level_per_eV_per_atom_of_its_element": {"Eu 5d": 0.4, "Eu 4f": 0.9, "Zn 3d": 0.007, "Ge 4s": 0.005, "Ge 4p": 0.17}}, "ground_state": {"method": "r²SCAN", "program": "our DFT code", "energy_above_hull_meV_per_atom": 0, "magnetic_order": "ferromagnetic"}, "notes_on_the_results": {"notes": ["Within 1.5 eV of the Fermi level the density of states, per eV and atom and averaged over about 0.1 eV, is highest (8.56) at −0.35 eV. It stays above half of that from −0.47 to −0.18 eV. Within 1.5 eV of the Fermi level it is lowest (0.21) at −0.65 eV."]}, "run_times": {"this_property": ["Our DFT code, r²SCAN single point with density of states (6 atoms, 400 k-points, 2,592-point k-mesh for the density of states, spin-polarised): 16 s on 16 vCPUs (AMD EPYC)."]}}